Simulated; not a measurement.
{"property": "capture of carriers at a defect's level", "host": "wurtzite GaN", "formula": "GaN", "space_group": "P6_3mc", "defect": "F on a site of N next to F on a site of N", "symbol": "F_N–F_N", "level": "(+3/+2)", "method": "Every value is calculated by DFT, and not measured, in our plane-wave PAW DFT code. Each is under its method's name: the screened hybrid HSE06; DD-r²SCAN, which is r²SCAN with a share of 1/ε∞ = 0.184 of unscreened exact exchange; the middle-range hybrid HISS; or plain r²SCAN, whose gap is too narrow. The cell has 156 sites, on r²SCAN's lattice, with one mean-value k-point and smooth cutoffs centred on 510 eV (HSE06 and HISS) and 570 eV (DD-r²SCAN and r²SCAN). Each charge's start came from a search of many sites, shapes and spins in r²SCAN and HSE06, on an earlier build. HSE06 relaxed those starts. To find two states that a downhill path joins, one charge's structure is then given the other charge and relaxed. Each method relaxed both states at those spins, and followed each along the line through the minima, with closed shells kept unpolarised. Lower electronic states were searched for at both minima's structures, and not at the other points. The points take a looser SCF tolerance than the default, which moved a test's energy by under 0.2 meV. Where the carrier leaves its orbital on the defect, the difference of the two curves is extended as a straight line. Levels have Kumagai and Oba's correction (Phys. Rev. B 89, 195205), and count from that method's own band edges. The ions beyond the cell are added, as a second vibration that a point charge displaces, to the relaxation energies, Huang–Rhys factors, light, barriers and cross-sections. Cross-sections follow Alkauskas, Yan and Van de Walle (Phys. Rev. B 90, 075202), on each method's anharmonic curves. All take HSE06's electron–phonon coupling with the bands within 26 meV of the edge, uncorrected for the cell's charge, and a point charge's Sommerfeld factor at HSE06's harmonic mean mass. That analysis is by our own code. There is no spin–orbit coupling, dispersion term, vibrational entropy or narrowing of the gap by vibrations.", "lab_check": {"result": "This kind missed most of the marks that were set before it was compared with measurements. Only its levels passed. The figures are HSE06's, mostly for Si, Ge and GaN, and no gate oxide or silicon nitride was checked.", "levels": "Passed in HSE06 and DD-r²SCAN, and missed in the other two. 55 of 57 were found, and missed by 0.13 eV on average (10% of the gap), and by up to 0.67. DD-r²SCAN's missed by 0.13, HISS's by 0.18 and r²SCAN's by 0.28. Differences within a host missed by 0.14 eV, which is 90% of their mean size, though those over 0.2 eV had the right sign in 93% of pairs. The only three in oxides (Ga₂O₃ and ZnO) were all about 0.4 eV too shallow (34 to 71% of their depth). HSE06's gaps of GaN and AlN are 8% too narrow, and the other hybrids' 5 to 16% too wide. Oxides' gaps may be further off.", "relaxation_energies": "Missed. 20 were too large by 0.17 eV on average (53% of the measured mean), as an offset and not a factor, and the other hybrids' were larger still. In GaN about 0.07 eV of that comes from how the measured ones are defined. Changes within a host were good to 28%, and those over 0.1 eV had the right sign in 96% of pairs. Ten phonon energies were 37% too low, largely as they leave out the ions beyond the cell.", "light": "Missed. All 16 energies were too low, by 0.45 eV on average (17%; DD-r²SCAN's missed by 12% and HISS's by 11%) and by up to 1.3 in ZnO, though changes over 0.2 eV within a host all had the right sign. Ten widths in GaN were within 11% on average, but their order was unreliable.", "cross_sections": "Missed badly. 30 of 44 got a value. The 16 that release under three times their relaxation energy were off by a median factor of 10, and by up to 10⁵. The other 14 were off by a median factor of about 6,000, and by up to 10¹⁰ or more, nearly all too low, as were all 7 at attractive centres.", "barriers": "Missed. The cross-sections' own had a value for only 11, which missed by 0.02 eV on average, or as much as their size. Of the 16 classical barriers on the curves, 8 were under 0.1 eV, and the rest were 0.12 to 2.3 eV. So a high barrier or a small cross-section here doesn't show that the real capture is slow."}, "known_error": "A random sample, of 69 levels of 25 defects, was repeated in HSE06 in a cell about twice as large, at one k-point. In gaps over 2 eV the levels moved by 0.3% of the gap on average, the relaxation energies by 1.5% of their mean and the barriers by 5% of theirs. In narrower gaps those were 1.3%, 7% and 27%, the last mostly in a few cases. Cross-sections typically moved under twofold, but at worst by over 10⁵ (in Ge). By the later, fuller set of those repeats, about one in nine distances between the minima, and one in seven Huang–Rhys factors, moved by 10% or more. Searching 26 crossings in all coordinates changed their barriers by about 20% of their mean, and lowered 5 by over 0.1 eV. In a small cell, VASP's HSE06 repeated 172 sums of the two relaxation energies to 0.3% of their mean in the wider gaps, and to 0.5% in the narrower. In one more it ended in another electronic state, and was 55% higher. A barrier that rests on an extended curve is rough. Searching 61 defects again, with three times the random moves, found a lower state at 7 of their 183 stable charges (4%).", "definitions": "Q is the mass-weighted distance along the straight line from the higher charge's minimum (x = 0) to the lower's (x = 1). A charge's relaxation energy is its energy at the other's structure above its own minimum. Its phonon energy is from the cell's curvature along Q about that minimum, and its Huang–Rhys factor counts the phonons in its relaxation. A barrier on the curves is the least classical energy at which the two states meet, with the carrier at its band's edge. Tunnelling or a crossing off the line can make a real activation energy far lower, and a repulsive centre's field adds to it. Marcus's is (released − λ)²/4λ, for the mean relaxation energy λ, where the two are within twofold. A capture is inverted if it releases more than the final charge's relaxation energy. Light's energies are vertical ones, between the level and that band's edge. They're given where they lie in the gap and both charges keep the carrier on the defect, and don't show that it glows. A width is at half height, for a Gaussian. It takes one vibration along the line for all those in the cell, and so is narrower than they would give wherever soft and stiff ones both take part. A cross-section is for direct capture by many phonons alone, into one final structure, and is the coefficient over √(3kT/m), with the density-of-states mass. It leaves out capture through excited or hydrogen-like states, other vibrations, Auger capture and light, so a real one can be far larger. The carrier is taken to be in its band, though many oxides trap holes by themselves. A host's atom between the sites, with an empty site beside it, has sometimes just swung aside by about 1 Å, with its bonds whole. A small v is a vacancy.", "notes_with_values_in_HSE06_unless_they_name_another_method": ["Some of these results are doubtful; see the notes after them."], "band_gap_eV": {"HSE06": 3.21, "DD-r²SCAN": 3.69, "HISS": 4.06, "r²SCAN": 2.36}, "level_above_valence_band_eV": {"HSE06": 0.89, "DD-r²SCAN": 1.14, "HISS": 1.3, "r²SCAN": 0.35}, "distance_between_the_minima_u½Å": {"HSE06": 3.23, "DD-r²SCAN": 3.13, "HISS": 3.11, "r²SCAN": 3.19}, "longest_move_of_an_atom_Å": {"HSE06": 0.43, "DD-r²SCAN": 0.4, "HISS": 0.38, "r²SCAN": 0.42}, "part_of_each_relaxation_energy_from_ions_beyond_the_cell_eV": 0.14, "states": [{"charge": 3, "net_spin_μB": 1, "structure_in_HSE06": "One F lies 0.72 Å from a 4-fold site of N, with 3 Ga at 2.02 to 2.10 Å. One F lies on a 4-fold site of N, with 4 Ga at 2.13 to 2.68 Å. Those two atoms are 2.78 Å apart.", "relaxation_energy_eV": {"HSE06": 0.96, "DD-r²SCAN": 0.98, "HISS": 1.07, "r²SCAN": 0.86}, "phonon_energy_meV": {"HSE06": 24, "DD-r²SCAN": 25, "HISS": 27, "r²SCAN": 23}, "Huang_Rhys_factor": {"HSE06": 36.0, "DD-r²SCAN": 35.0, "HISS": 37.0, "r²SCAN": 33.0}}, {"charge": 2, "net_spin_μB": 0, "structure_in_HSE06": "One F lies between the sites, with 3 Ga at 2.04 to 2.11 Å, 1 N at 2.51 Å and 1 F at 2.55 Å. One F lies on a 4-fold site of N, with 3 Ga at 2.05 to 2.16 Å and 1 F at 2.55 Å. A 4-fold site of N is empty, 1.14 Å from the F and 3.43 Å from the F. Those two atoms are 2.55 Å apart. Of the host's other atoms, these have drawn together: Ga–Ga from 3.18 to 2.47 Å.", "relaxation_energy_eV": {"HSE06": 1.1, "DD-r²SCAN": 1.13, "HISS": 1.23, "r²SCAN": 1.02}, "phonon_energy_meV": {"HSE06": 32, "DD-r²SCAN": 33, "HISS": 34, "r²SCAN": 31}, "Huang_Rhys_factor": {"HSE06": 32.0, "DD-r²SCAN": 32.0, "HISS": 33.0, "r²SCAN": 30.0}}], "electron_capture": {"reaction": "F_N–F_N(+3) + e⁻ → F_N–F_N(+2)", "centre": "attractive", "energy_released_eV": {"HSE06": 2.32, "DD-r²SCAN": 2.55, "HISS": 2.76, "r²SCAN": 2.02}, "barrier_rests_on_an_extended_curve_in": "HSE06, DD-r²SCAN, HISS and r²SCAN", "barrier_on_the_curves_eV": {"HSE06": "0.3 to 0.5, by where the extension begins", "r²SCAN": "0.2 to 0.4, by where the extension begins"}, "Marcus's_barrier_eV": {"HSE06": 0.4, "DD-r²SCAN": 0.53, "HISS": 0.56, "r²SCAN": 0.31}, "emitted_light_eV": {"HSE06": 1.22, "DD-r²SCAN": 1.42, "HISS": 1.53, "r²SCAN": 0.99}, "its_width_at_0_K_eV": {"HSE06": 0.44, "DD-r²SCAN": 0.45, "HISS": 0.48, "r²SCAN": 0.42}, "absorbed_light_that_frees_the_carrier_eV": {"DD-r²SCAN": 3.54, "HISS": 3.84}, "doubts_on_the_cross_section": "An attractive centre often captures much faster through its hydrogen-like states.", "direct_multiphonon_cross_section_at_300_K_cm²": {"DD-r²SCAN": 2.1e-18, "HISS": 1.3e-18}, "its_range_among_the_hybrids_in_decades": 0.2, "in_HSE06": {"coupling_eV_per_u½Å": 0.098, "coupling_taken_at": "F_N–F_N(+2)", "Sommerfeld_factor_at_300_K": 22.0}}, "hole_capture": {"reaction": "F_N–F_N(+2) + h⁺ → F_N–F_N(+3)", "centre": "repulsive", "energy_released_eV": {"HSE06": 0.89, "DD-r²SCAN": 1.14, "HISS": 1.3, "r²SCAN": 0.35}, "barrier_on_the_curves_eV": {"HSE06": 0.0, "DD-r²SCAN": 0.01, "HISS": 0.02, "r²SCAN": 0.09}, "Marcus's_barrier_eV": {"HSE06": 0.0, "DD-r²SCAN": 0.0, "HISS": 0.0, "r²SCAN": 0.09}, "emitted_light_eV": {"DD-r²SCAN": 0.15, "HISS": 0.22}, "absorbed_light_that_frees_the_carrier_eV": {"HSE06": 2.0, "DD-r²SCAN": 2.27, "HISS": 2.52, "r²SCAN": 1.37}, "doubts_on_the_cross_section": "A point charge overstates the repulsion of so heavy or weakly screened a carrier.", "direct_multiphonon_cross_section_at_300_K_cm²": {"HSE06": 3.3e-19, "DD-r²SCAN": 2.9e-19, "HISS": 2.2e-19, "r²SCAN": 9e-21}, "its_range_among_the_hybrids_in_decades": 0.2, "in_HSE06": {"coupling_eV_per_u½Å": 0.013, "coupling_taken_at": "F_N–F_N(+3)", "Sommerfeld_factor_at_300_K": 7.2e-05, "coefficient_at_300_K_cm³_per_s": 3.3e-12, "cross_section_cm²": {"150 K": 2.2e-20, "450 K": 1.1e-18}, "its_activation_energy_near_300_K_eV": 0.08}}, "agreement_between_methods": {"the_level_lies": {"in the gap's lower half": "HSE06, DD-r²SCAN, HISS and r²SCAN"}, "the_lower_barrier_on_the_curves_is": {"the hole's": "DD-r²SCAN and HISS"}, "the_electron's_capture_is": {"inverted": "HSE06, DD-r²SCAN, HISS and r²SCAN"}, "the_hole's_capture_is": {"not inverted": "HSE06 and r²SCAN", "inverted": "DD-r²SCAN and HISS"}, "range_of_λ_among_the_hybrids_as_percent_of_its_mean": 11}, "atoms_in_HSE06": {"orbital_that_takes_the_carrier": "By Löwdin's projections at x = 0.5 and one k-point, which can make like atoms differ, it has 23% on Ga1 (mostly p), 23% on Ga7 (mostly p), 8% on N3 (mostly p), 8% on N4 (mostly p) and 5% on F1 (mostly p), and 8% on the half of the atoms that is furthest from the defect.", "bonds_and_near_distances_that_change_most_Å_from_+3_to_+2": ["Ga1–Ga7 2.813 → 2.469", "Ga4–F2 2.128 → 2.051", "Ga1–N1 1.868 → 1.929", "Ga7–N3 1.914 → 1.973", "Ga7–N4 1.920 → 1.979", "Ga1–N2 1.863 → 1.920"], "columns": "atom | place at x = 0, in Å from the defect's middle | move to x = 1, in Å | moments at x = 0 and 1, in μB | Bader charges likewise", "nearest_atoms": ["F1 | -0.82 -1.11 -0.12 | 0.09 0.39 -0.13 | 0.08 0.00 | -0.84 -0.85", "F2 | 0.82 1.11 0.12 | 0.04 0.13 -0.02 | 0.00 0.00 | -0.83 -0.82", "Ga1 | 0.83 -1.43 0.99 | -0.15 -0.14 -0.05 | 0.23 0.00 | 1.43 1.21", "Ga2 | -2.58 -0.70 0.87 | 0.06 0.00 -0.02 | 0.01 0.00 | 1.72 1.70", "Ga3 | -0.78 -1.74 -2.13 | 0.02 0.01 0.06 | 0.01 0.00 | 1.73 1.72", "Ga4 | 2.60 2.01 0.86 | -0.01 0.01 0.00 | 0.00 0.00 | 1.72 1.73", "Ga5 | -0.95 2.03 0.86 | -0.01 0.00 -0.01 | 0.00 0.00 | 1.72 1.73", "Ga6 | 0.83 1.00 -2.06 | 0.00 -0.01 0.01 | 0.00 0.00 | 1.72 1.73", "Ga7 | -0.69 -3.79 0.90 | 0.02 0.16 -0.04 | 0.21 0.00 | 1.38 1.15", "N1 | 0.81 -0.88 2.78 | 0.00 -0.01 -0.03 | 0.05 0.00 | -1.65 -1.67", "N2 | 2.44 -1.82 0.13 | -0.03 0.00 0.02 | 0.05 0.00 | -1.65 -1.67", "N3 | 0.88 -4.59 0.15 | 0.00 -0.03 0.01 | 0.08 0.00 | -1.66 -1.68", "N4 | -0.77 -3.65 2.81 | 0.00 -0.03 0.02 | 0.08 0.00 | -1.66 -1.68"]}, "curves_in_HSE06": {"columns": "x | Q in u½Å | the cell's energy in eV above its own minimum, of F_N–F_N(+3) | of F_N–F_N(+2). Brackets mark a point that the curve leaves out, as one charge's electrons are changing their state there or before it, and a dash one that wasn't obtained.", "points": ["-2.38 | -7.70 | 2.164 | –", "-1.68 | -5.42 | 1.210 | (3.135)", "-0.97 | -3.15 | 0.537 | (2.437)", "-0.43 | -1.39 | 0.122 | 1.674", "0.00 | 0.00 | 0.000 | 0.961", "0.25 | 0.81 | 0.047 | 0.584", "0.50 | 1.62 | 0.193 | 0.278", "0.75 | 2.43 | 0.447 | 0.074", "1.00 | 3.23 | 0.820 | 0.000", "1.35 | 4.36 | 1.547 | 0.165", "1.66 | 5.36 | (2.320) | 0.621", "1.97 | 6.37 | – | 1.420", "2.28 | 7.37 | – | 2.625"]}, "host_crystal": {"primitive_cell_Å": ["3.1839 0.0000 0.0000", "-1.5920 2.7574 0.0000", "0.0000 0.0000 5.1846"], "supercell_matrix": [[3, -1, 1], [-2, -3, 2], [1, -2, -2]], "nearest_image_Å": 12.6, "means_over_directions_in_r²SCAN": {"optical_permittivity": 5.43, "static_permittivity": 9.95, "mean_longitudinal_optical_phonon_meV": 91}, "masses_of_one_band_and_valley_in_HSE06": {"electron": {"density_of_states": 0.2, "harmonic_mean": 0.2}, "hole": {"density_of_states": 1.4, "harmonic_mean": 0.51}}}, "notes_on_the_results": {"notes_with_values_in_HSE06_unless_they_name_another_method": ["This F_N–F_N(+3) lies 0.24 eV above the lowest that was found at that charge, and so is metastable. The level between the two charges' lowest states is at 1.13 eV from the valence band's edge.", "F_N–F_N(+3) is never the lowest charge (a negative U), by at least 0.20 eV: +4 and +2 are equal at 1.33 eV from the valence band's edge.", "In F_N–F_N(+2), F has left its site.", "In the search for starts this pair at +3 lay above its separated parts at every Fermi level, so there it isn't bound, and would last only while they can't move."]}, "run_times": ["HSE06 relaxation and search for lower electronic states in our DFT code, 4 runs (156 atoms): 20 to 29 s each on one H100.", "HSE06 in our DFT code: both charges' relaxations, the points of both curves, and the searches for lower electronic states (156 atoms): 175 s on one H100.", "HSE06 relaxation of the perfect supercell, and band edges in the primitive cell, in our DFT code (156 atoms): 16 s on one H200.", "HSE06 electron–phonon couplings with the band edges in our DFT code (156 atoms): 121 s on one H100.", "DD-r²SCAN in our DFT code: both charges' relaxations, the points of both curves, and the searches for lower electronic states (156 atoms): 232 s on one H100.", "DD-r²SCAN relaxation of the perfect supercell, and band edges in the primitive cell, in our DFT code (156 atoms): 23 s on one H200.", "HISS in our DFT code: both charges' relaxations, the points of both curves, and the searches for lower electronic states (156 atoms): 248 s on one H100.", "HISS relaxation of the perfect supercell, and band edges in the primitive cell, in our DFT code (156 atoms): 27 s on one H200.", "r²SCAN in our DFT code: both charges' relaxations, the points of both curves, and the searches for lower electronic states (156 atoms): 936 s on 32 vCPUs (AMD EPYC 9755).", "r²SCAN relaxation of the perfect supercell, and band edges in the primitive cell, in our DFT code (156 atoms): 24 s on 32 vCPUs (AMD EPYC)."]}